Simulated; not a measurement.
{"formula": "ZnSO4", "space_group": "Cmcm", "property": "surface energy and band edges", "of": {"face": "(1 1 0)", "termination": "O, with S at 1.50 Å and 2 O at 1.94 Å beneath it as cut"}, "method": {"name": "r²SCAN on a slab, with HSE06 for the band edges that are marked so", "program": "dft", "known_error": "In our tests on ten faces, ionisation energies were on average 0.4 eV off in HSE06 and 0.8 in r²SCAN, and up to 1.1 and 1.7 too low (MgO), and seven faces' affinities 0.3 and 0.4 eV off on average, and up to 0.9 and 1.2; the surface energy is untested."}, "notes": ["The band edges are the crystal's own, and leave out the face's states in the gap.", "The cut isn't flat, but goes round some atoms.", "The cut breaks 13.1 Zn–O (2.16 Å) bonds per nm², for the two new faces together.", "The slab is bare and stoichiometric. A learned potential (PET-OMat) chose its cut and starting positions, from which r²SCAN relaxed it, with its middle held. A reconstruction may have been missed.", "The remaining notes are on the crystal's structure and ground state.", "The gap in r²SCAN is typically 20 to 30% too narrow, by our tests."], "values": {"surface_energy_J_per_m2": 0.73, "ionisation_energy_eV": 10.22, "electron_affinity_eV": 5.68, "ionisation_energy_hse06_eV": 11.19, "electron_affinity_hse06_eV": 5.3, "gap_at_face_eV": 3.54, "filled_surface_states_above_valence_top_eV": 0.99, "tensile_surface_stress_averaged_over_directions_N_per_m": 0.4, "outer_atoms_move_out_from_slab_middle_A": {"O": -0.03}}, "structure": {"cell": {"a": 5.22, "b": 7.867, "c": 6.483}, "sites": [["Zn", "4a", 0, 0, 0], ["S", "4c", 0, 0.3501, 0.25], ["O", "8f", 0, 0.2488, 0.0612], ["O", "8g", 0.2328, 0.4621, 0.25]], "relaxed_in": "r²SCAN", "starting_structure": "a calculated one from the Alexandria database", "slab": {"atoms": 60, "thickness_A": 21.7, "surface_cell": {"a": 4.72, "b": 6.48, "gamma": 90.0}}}, "ground_state": {"method": "r²SCAN", "program": "dft", "energy_above_hull_meV_per_atom": 0, "magnetic_order": "none"}, "notes_on_the_results": {"notes": ["Another cut of this face gives 0.68 J/m²."]}, "run_times": {"this_property": ["The learned potential PET-OMat, first guess at the structure, which DFT may not use (12 atoms): 15 s on 4 vCPUs (AMD EPYC).", "The learned potential PET-OMat, screening and relaxations of candidate slabs, 3 runs (at most 128 atoms): from 2.2 min (1 face) to 12 min (13 faces) on 16 vCPUs (AMD EPYC), summing to 18 min.", "r²SCAN relaxation in a fixed cell, 10 runs (cell with vacuum): from 15 s (36 atoms, 12 k-points, 6 steps) to 72 s (72 atoms, 8 k-points, 7 steps) on 16 vCPUs (Intel Xeon), summing to 6.3 min.", "r²SCAN single point, 13 runs (cell with vacuum): from 16 s (48 atoms, 10 k-points) to 84 s (72 atoms, 9 k-points) on 16 vCPUs (Intel Xeon), summing to 7.1 min.", "r²SCAN single point, 5 runs: from 13 s (12 atoms, 120 k-points) to 33 s (36 atoms, 6 k-points, cell with vacuum) on 4 vCPUs (Intel Xeon), summing to 2.0 min.", "r²SCAN single point with band energies, 5 runs (cell with vacuum): from 41 s (60 atoms, 20 k-points, bands at 22 k-points) to 3.5 min (120 atoms, 9 k-points, bands at 17 k-points) on 16 vCPUs (Intel Xeon), summing to 7.0 min.", "r²SCAN single point with band energies, 2 runs (12 atoms, bands at 1 k-point): 6 s (48 k-points) and 7 s (64 k-points) on 4 vCPUs (Intel Xeon).", "HSE06 single point, 6 runs: from 5 s (12 atoms, 48 k-points) to 2.0 min (72 atoms, 4 k-points, cell with vacuum) on 16 vCPUs (Intel Xeon), summing to 6.5 min.", "Together these used 12 vCPU-hours.", "These runs were for 5 cuts of its faces together."]}}